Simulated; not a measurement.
{"material": "amorphous Zn₄₀Sn₂₃Al₂₁In₁₆ oxide", "nominal_atomic_percent": {"Al": 8.7, "In": 6.63, "O": 58.59, "Sn": 9.52, "Zn": 16.56}, "how_its_cells_were_made": "The learned potential PET-MAD-S 1.6 cooled 6 melts of about 102 atoms (starting temperature 3200 to 4000 K) at 71 to 88 K/ps, with its pressure corrected to DFT's, to 45% of their starting temperature, and then to 300 K in a few ps. VASP, in r²SCAN+rVV10 without spin, then relaxed each glass's atoms and volume at 0 K. Springs kept the hot anions from pairing. So fast a quench leaves more disorder than a real glass has, and the composition may really crystallise or unmix.", "cells": 6, "density": {"method": "The volume that VASP's r²SCAN+rVV10 gave after the learned potential's quench.", "known_error": "It was 4% from the measured density (root mean square) in 45 oxide glasses and dense films.", "g_per_cm3": 5.69}, "thermal_conductivity": {"method": "Calculated by the harmonic theory of Allen and Feldman, in r²SCAN+rVV10 without spin, by our plane-wave PAW DFT code. That relaxed each cell's atoms again at its volume, to 0.003 eV/Å, and found its force constants by perturbation theory, at 500 eV and Γ. They were interpolated to 4×4×4 wavevectors, with the long-ranged forces of the Born charges. A mode's diffusivity sums its couplings to the others by the heat flux, and we gave that sum's delta function a Gaussian's standard deviation of 1.1 to 1.2 meV, which is four spacings of the lower half of the modes. The modes have Bose–Einstein statistics, and the structure is frozen at every temperature. Anharmonicity, the long free paths of sound waves, any electrons' heat and a film's interfaces are left out.", "known_error": "It usually reads low, and it failed its check on films. For about 55 bulk oxide glasses at room temperature, it gave a median 0.8 of the measured value, and 0.65 to 1.1 for eight in ten. About a quarter of those were measured as diffusivities, which we multiplied by our own heat capacities. For 19 oxide and nitride films the median was 0.8 too, but that range was 0.5 to 1.6, and it predicted the changes between one laboratory's films no better than assuming none. In–Zn and In–Ga–Zn oxides read 0.45 to 0.75, and no oxide of Hf or Zr could be checked. Other temperatures are nearly unchecked, and the cold values can be much lower still, as Si₃N₄'s was at 100 K.", "numerical_tests": "In tests on three to fourteen oxide cells each, other k-points, a higher cutoff or HSE06 moved the value at 300 K by under 2%. Twice the atoms moved Al₂O₃'s by 2%, and SiO₂'s by −1 ± 8%. VASP's force constants, with our own sum, agreed within 3% in two cells.", "cautions": ["Some of these results are doubtful; see the notes after them."], "at_300_k_w_per_m_k": 0.802, "its_standard_error_over_the_cells": 0.01, "by_cell_at_300_k_w_per_m_k": {"1": 0.78, "2": 0.85, "3": 0.8, "4": 0.786, "5": 0.789, "6": 0.806}, "thermal_diffusivity_at_300_k_mm2_per_s": 0.31, "by_temperature_w_per_m_k": {"100 K": 0.431, "150 K": 0.577, "200 K": 0.679, "250 K": 0.751, "300 K": 0.802, "400 K": 0.864, "500 K": 0.898, "600 K": 0.918}, "notes_on_the_results": {"cautions": ["In cell 3, some interpolated modes away from Γ are imaginary, and are left out."]}}, "minimum_thermal_conductivity": {"method": "Cahill and Pohl's formula, for comparison, with the speeds of sound from Voigt's averages of VASP's r²SCAN+rVV10 elastic constants. For those a learned potential proposed how the ions follow a strain.", "known_error": "For about 75 oxides and nitrides, the value at 300 K was a median 1.0 times the measured one, and 0.7 to 1.6 for eight in ten. Such cells' Young's moduli average about a fifth under the measured ones, so the speeds are probably a tenth low.", "longitudinal_and_transverse_speeds_km_per_s": [5.4, 2.8], "at_300_k_w_per_m_k": 1.0, "at_high_temperature_w_per_m_k": 1.2}, "thermodynamics": {"method": "Our harmonic sums over the same r²SCAN+rVV10 modes of our DFT code, at constant volume.", "known_error": "They weren't checked against measurements. They leave out anharmonicity, expansion, the glass transition and the configurational entropy.", "heat_capacity_j_per_g_k": {"100 K": 0.192, "150 K": 0.285, "200 K": 0.358, "250 K": 0.414, "300 K": 0.454, "400 K": 0.506, "500 K": 0.536, "600 K": 0.554}, "vibrational_entropy_at_300_k_j_per_k_and_mole_of_atoms": 20.0, "zero_point_energy_mev_per_atom": 68.0}, "vibrations": {"method": "Our sums over the same harmonic r²SCAN+rVV10 modes and Allen–Feldman diffusivities of our DFT code, with the cells pooled. A participation ratio is 1 where all atoms share a mode's energy equally.", "known_error": "They weren't checked against measurements. In four cells of various glasses, VASP's wavenumbers agreed within about 5 cm⁻¹ (root mean square). So small a cell describes the lowest band poorly, and overstates a localised mode's participation ratio.", "columns": ["per cent of the modes", "their mean diffusivity in mm²/s", "per cent of the conductivity at 300 K", "their mean participation ratio at Γ", "per cent of the infrared intensity at Γ, by the Born charges of every cell"], "by_wavenumber_per_cm": {"0 to 100": [9.2, 0.545, 21.3, 0.24, 1.3], "100 to 200": [20.4, 0.384, 32.0, 0.32, 5.2], "200 to 300": [15.2, 0.281, 16.3, 0.38, 11.5], "300 to 400": [13.0, 0.217, 9.6, 0.32, 17.8], "400 to 500": [13.3, 0.245, 9.6, 0.3, 22.3], "500 to 600": [11.9, 0.232, 6.8, 0.26, 18.2], "600 to 700": [8.7, 0.179, 3.2, 0.18, 11.3], "700 to 800": [5.8, 0.112, 1.1, 0.09, 7.3], "800 to 900": [2.2, 0.069, 0.2, 0.05, 4.5], "900 to 1000": [0.2, 0.009, 0.0, 0.02, 0.4], "1000 to 1100": [0.1, 0.01, 0.0, 0.02, 0.2]}}, "dielectric_response": {"method": "Perturbation theory in r²SCAN+rVV10 by our DFT code, on a shifted 2×2×2 mesh, with the ions' part from the harmonic modes at Γ. One soft mode can dominate that part in a cell, so these are medians over every cell.", "known_error": "These weren't themselves checked against measurements. In 356 oxide cells both constants were a median 2% above those of a method in VASP, whose static constant erred by about 25% against measured oxides. That one was 1.6 to 1.8 times too high for five of nine films with much La or Zr, and only 0.4 to 0.6 of the four highest measured constants, those of Nb₂O₅, SrTa₂O₆, LaLuO₃ and a bismuth borate.", "electronic_dielectric_constant": 3.93, "static_dielectric_constant": 13.9, "mean_born_charges_e": {"Al": 2.81, "In": 3.22, "O": -2.03, "Sn": 3.96, "Zn": 2.15}}, "run_times": ["r²SCAN+rVV10 relaxation, perturbation theory with a field and Allen–Feldman sums in our DFT code, 6 runs (97 to 104 atoms): 525 to 721 s each on 16 vCPUs (AMD EPYC)."]}